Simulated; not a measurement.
{"formula": "MgMoF5", "space_group": "P2_1/c", "property": "effective masses", "method": {"name": "r²SCAN+U without spin–orbit coupling or phonons, as the bare bands' conductivity masses, averaged over each edge's carriers at 300 K", "program": "The DFT code and BoltzTraP2 26.3.1"}, "notes": ["A carrier's mass is the harmonic mean over directions.", "The distance to the next band is the least at one k-point, among the states within 0.1 eV of the edge.", "A density-of-states mass is that of one band with both spins which would hold as many carriers.", "The moments are held in their order, which a real crystal may have lost at 300 K. Another order, even of nearly the same energy, can halve or double a heavy mass.", "These masses can depend strongly on the U, and with the same U two codes differed by a quarter in one of our tests. Real carriers in such a crystal may hop as small polarons, which are left out.", "Coordinates of k are in the reciprocal axes of the conventional cell.", "The remaining notes are on the crystal's structure and ground state.", "The gap in r²SCAN+U may be too narrow, but a U on Mo or W can also open a gap in a crystal that is really a metal.", "r²SCAN+U can choose the wrong magnetic order, or give one to a crystal that really has none."], "caution": "Some of these results are doubtful; see the notes after them.", "structure": {"cell": {"a": 5.073, "b": 10.119, "c": 7.653, "beta": 108.72}, "sites": [["Mg", "4e", -0.0239, -0.0078, 0.2845], ["Mo", "4e", 0.3959, 0.2407, 0.1319], ["F", "4e", 0.073, 0.1139, 0.1179], ["F", "4e", 0.1438, 0.1019, 0.5101], ["F", "4e", 0.2623, 0.6394, 0.8284], ["F", "4e", 0.3662, 0.586, 0.2499], ["F", "4e", 0.3492, 0.166, 0.8672]], "relaxed_in": "r²SCAN+U (U = 2.7 eV on Mo)", "starting_structure": "a calculated one from the Alexandria database"}, "values": {"electron_mass_mₑ": 2.0, "electron_masses_by_direction_mₑ": {"along c": 0.73, "along b": 21, "normal to the bc plane": 24}, "electron_density_of_states_mass_mₑ": 3.2, "effective_density_of_conduction_states_at_300_K_per_cm3": 1.4e+20, "conduction_bottom_at": "zone-boundary point k = (0.5, 0, 0)", "distance_to_the_next_conduction_band_of_its_spin_eV": 0.0, "distance_to_the_conduction_bottom_of_the_other_spin_eV": 0.47, "hole_mass_mₑ": 21, "hole_masses_by_direction_mₑ": {"along b": 16, "at 8° from [101]": 19, "at 16° from [10−1]": 38}, "hole_density_of_states_mass_mₑ": 12, "effective_density_of_valence_states_at_300_K_per_cm3": 1e+21, "valence_top_at": "near k = (0.26, 0, −0.56)", "distance_to_the_next_valence_band_of_its_spin_eV": 0.0, "distance_to_the_valence_top_of_the_other_spin_eV": 2.9}, "ground_state": {"method": "r²SCAN+U", "program": "dft", "energy_above_hull_meV_per_atom": 75, "magnetic_order": "ferromagnetic", "kind_of_order_is_decided_in_this_method": false}, "notes_on_the_results": {"notes": ["The remaining notes are on the crystal's structure and ground state.", "Another structure of this formula, one from the Materials Project in space group C2/c, lies 5 meV per atom below the crystal.", "The magnetic order is undecided, since the lowest states are too close to rank with confidence.", "The gap depends on the order: in r²SCAN+U and on the same k-points, another state, with opposed spins and no net moment, has a gap that is 0.08 eV wider."], "on_the_method": {"known_error": "We have no test on magnets or on bands as narrow as its holes', whose masses depend strongly on the functional and the U, and whose real carriers often hop as small polarons."}}, "run_times": {"this_property": ["r²SCAN+U single point with band energies, 6 runs (28 atoms, 144 k-points, spin-polarised): from 32 s (bands at 1 k-point) to 2.1 min (bands at 320 k-points) on 16 vCPUs (AMD EPYC), summing to 7.3 min.", "BoltzTraP2, band interpolation and Boltzmann transport (28 atoms, 11 bands, 559 irreducible k-points): 6 s on 4 vCPUs (Intel Xeon).", "Together these used 2.0 vCPU-hours."]}}